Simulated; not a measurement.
{"material": "HfO2 with Ti on 6.25% of the cation sites, as a (111) film at -1% biaxial strain", "series": ["Fluorite oxides with 2 Ti on cation sites, in a cell of 32 formula units, as a (111) film at -1% strain: the host changes", "HfO2 with 2 X on cation sites, in a cell of 32 formula units, as a (111) film at -1% strain: the element X changes", "HfO2 with 2 Ti on cation sites, in a cell of 32 formula units, as a (111) film: the strain changes"], "method": "Plane-wave PAW DFT in our DFT code, with static nuclei, in a neutral periodic cell of 32 formula units, Hf30Ti2O64. Structures were searched with the learned potential PET-MAD, which also proposed the steps, and relaxed on r²SCAN+rVV10's forces at the k-point (¼, ¼, ¼). Values in r²SCAN, PBEsol and LDA are each relaxed again in that functional, on its own lattice, and HSE06's are single points on the r²SCAN+rVV10 structures. Energies, gaps and charges are taken on four k-points that include Γ, after a search for lower electronic states, which also tries spin in the main method, and in the others if the gap is narrow. A gap is between the last filled and the first empty level there, a defect's included. The smooth cutoff is centred at 570 eV, or 510 eV in HSE06. The film is a bulk cell with no surfaces, whose plane is held at this strain from the same composition's stress-free polar phase (positive is tensile). It can stretch and shear out of that plane. The polar phase's long axis is a, its polar and spacer layers alternate along b, and its polar axis is c. Space groups are those of the pure oxides. The starting state was tested for a plateau by relaxing its atoms further, towards 0.001 eV/Å, and then its cell if they moved, and any fall of over 0.5 meV per formula unit was kept. The reversed states and any minimum on a route weren't tested so. The cations are in one fixed quasi-random arrangement. Coordinations are Hoppe's effective ones, with their weighted bond lengths. The dopants' and vacancies' sites aren't searched again in the reversed state, so it can differ in energy. Uniform reversal is a climbing elastic band on which the rows of anions along c are held in step, as is the ions' net shift along a and b. The atoms are otherwise free. A barrier is its top over the starting state. That top wasn't tested for a second unstable direction, so a lower way may lie beside it. The polarisation is half the charge that a reversal moves along c, by Berry phases. Those phases, and the images' and the reversed state's energies, are at (¼, ¼, ¼). The steepest slope is the field along c at which the band's own path would run downhill throughout. Nothing is relaxed in a field, so it only estimates the intrinsic coercive field. Real films switch by nuclei and moving walls, at lower fields. The free path holds no atoms, and its barrier depends on the cell's size. It was searched with PET-MAD, on which its way between the saddles rests. The other methods have only the saddle that is highest in the main one.", "known_errors": ["The checks against measurements give mean differences, for r²SCAN+rVV10 unless another method is named. Our marks were set beforehand. A value's is in brackets, and changes between compositions or stresses have to be within 50% of their size, with 80% going the right way.", "The polarisation by the tetragonal route, against spontaneous ones inferred from Y-doped HfO2 films: 12% off on 3 values (mark 20%). This met our marks.", "That polarisation, against √3 times the remanent one of (111) HfO2 films with Ce, Y or Zr: 2.1 times as large on 5 values (mark 20%); the changes are 46% off; 2 of 2 go the right way. This missed our marks. A remanent value counts only the part of a film that is polar and switches.", "The steepest slope of a uniform reversal's energy against its polarisation, on the route where it's least, against the coercive fields along c of (111) HfO2 films with Ce, Y or Zr: 7.7 times as large on 5 values (mark 50%). This missed our marks. Films switch by nuclei and moving walls.", "Barriers have no measured values. Other dopants weren't checked, nor the effects of vacancies or strain.", "VASP's r²SCAN+rVV10 differs by 4% on 22 barriers (of 74 meV per formula unit on average).", "In undoped crystals, on 24 barriers (of 106 meV per formula unit on average), the differences from the RPA are 5% for r²SCAN+rVV10, 7% for r²SCAN, 5% for PBEsol, 9% for LDA and 12% for HSE06.", "The free path is searched twice, the second time harder, and the lower sound one is kept. ", "Our DFT code warns that the Berry phases' mesh is coarse, but 2×2×4 k-points changed 15 polarisations by 0.3% at most.", "Another quasi-random arrangement of the dopants changed 48 uniform barriers by 11% on average, and 37 meV per formula unit at most."], "starting_state": {"r²SCAN+rVV10": {"a_b_c_A": [5.198, 4.978, 5.01], "angles_deg": [89.3, 89.3, 89.3], "volume_per_cation_site_A3": 32.41, "by_element": {"Ti": {"coordination": 6.2, "bond_A": 2.024, "bader_charge_e": 2.36}, "Hf": {"coordination": 6.8, "bond_A": 2.122, "bader_charge_e": 2.73}, "O": {"coordination": 3.4, "bond_A": 2.113, "bader_charge_e": -1.35}}, "mean_anion_shifts_from_fluorite_A": {"tetragonal_along_a": 0.352, "polar_along_c": 0.294, "antipolar_along_c": 0.292}, "mean_stress_in_the_plane_GPa": -4.4}, "gap_eV": {"r²SCAN+rVV10": 3.41, "HSE06": 4.71}}, "uniform_reversal": {"by the tetragonal structure": {"motion": "The threefold oxygens go back through their fluorite sites, and the same layers end polar.", "barrier_meV_per_formula_unit": {"r²SCAN+rVV10": 76.6, "r²SCAN": 68.2, "PBEsol": 71.8, "LDA": 80.2, "HSE06": 61.1}, "polarisation_uC_per_cm2": {"r²SCAN+rVV10": 56.6, "r²SCAN": 54.1, "PBEsol": 56.9, "LDA": 59.7}, "steepest_slope_as_a_field_there_and_back_MV_per_cm": {"r²SCAN+rVV10": [16.1, 15.4], "r²SCAN": [13.5], "PBEsol": [15.2, 14.6], "LDA": [18.6, 17.0]}, "reversed_state's_energy_meV_per_formula_unit": {"r²SCAN+rVV10": 0.2, "r²SCAN": 0.1, "PBEsol": 0.2, "LDA": 0.3}, "r²SCAN+rVV10": {"tetragonal_minimum": "a distorted one, in which only 43% of the Hf and Zr that could have eight bonds keep them", "polarisation_normal_to_the_film_uC_per_cm2": 33.4, "anions'_mean_travel_against_the_cations_A": 0.585, "effective_charge_of_an_anion_over_that_travel_e": -1.96, "images": {"charge_switched_uC_per_cm2": [0.0, 8.8, 18.4, 27.8, 36.2, 50.7, 64.3, 70.5, 80.1, 88.2, 96.8, 105.3, 113.2], "energy_meV_per_formula_unit": [0.0, 15.0, 45.6, 69.5, 76.8, 63.2, 49.4, 56.4, 63.3, 57.9, 38.8, 12.9, 0.2], "largest_force_left_eV_per_A": 0.03}}, "top": {"r²SCAN+rVV10": {"a_b_c_A": [5.237, 5.012, 5.036], "angles_deg": [88.6, 88.6, 88.5], "volume_per_cation_site_A3": 33.02, "by_element": {"Ti": {"coordination": 4.5, "bond_A": 1.906, "bader_charge_e": 2.34}, "Hf": {"coordination": 6.2, "bond_A": 2.107, "bader_charge_e": 2.73}, "O": {"coordination": 3.0, "bond_A": 2.094, "bader_charge_e": -1.35}}, "mean_anion_shifts_from_fluorite_A": {"tetragonal_along_a": 0.331, "polar_along_c": 0.103, "antipolar_along_c": 0.106}, "mean_stress_in_the_plane_GPa": -3.2}, "gap_eV": {"r²SCAN+rVV10": 3.7, "HSE06": 4.99}}}, "with the layers changing roles": {"motion": "The spacer layers turn polar as the polar ones turn into spacers. Halfway is the Pbcn structure, or the tetragonal one where the antipolar shift vanishes.", "barrier_meV_per_formula_unit": {"r²SCAN+rVV10": 78.1, "r²SCAN": 55.7, "PBEsol": 71.0, "HSE06": 44.2}, "HSE06_along_the_band": {"about": "The r²SCAN+rVV10 top is image 5, where the start is 0. HSE06 was run on each inner image whose r²SCAN+rVV10 energy over the start is positive and exceeds 80% of HSE06's at that top, and its highest counts as its top. Its own path wasn't relaxed.", "energy_by_image_meV_per_formula_unit": {"2": 23.4, "3": 37.8, "4": 44.2, "5": 42.6, "6": 41.3, "7": 42.6, "8": 44.1, "9": 38.0, "10": 23.7}}, "polarisation_uC_per_cm2": {"r²SCAN+rVV10": 56.8, "r²SCAN": 54.4, "PBEsol": 57.2, "LDA": 59.9}, "steepest_slope_as_a_field_there_and_back_MV_per_cm": {"r²SCAN+rVV10": [12.2, 12.3], "r²SCAN": [10.0, 10.0], "PBEsol": [11.4, 11.4], "LDA": [14.4, 14.5]}, "reversed_state's_energy_meV_per_formula_unit": {"r²SCAN+rVV10": 0.0, "r²SCAN": 0.0, "PBEsol": 0.0, "LDA": 0.0}, "antipolar_shift_near_halfway_A": {"r²SCAN+rVV10": 0.25, "r²SCAN": 0.27, "PBEsol": 0.24, "LDA": 0.21}, "r²SCAN+rVV10": {"polarisation_normal_to_the_film_uC_per_cm2": 33.5, "anions'_mean_travel_against_the_cations_A": 0.587, "effective_charge_of_an_anion_over_that_travel_e": -1.96, "images": {"charge_switched_uC_per_cm2": [0.0, 9.2, 20.1, 31.8, 41.8, 50.6, 56.9, 63.1, 71.9, 81.8, 93.4, 104.2, 113.5], "energy_meV_per_formula_unit": [0.0, 14.8, 40.9, 64.0, 76.7, 78.6, 78.5, 78.6, 76.7, 64.3, 41.4, 15.2, 0.0], "largest_force_left_eV_per_A": 0.04}}, "top": {"r²SCAN+rVV10": {"a_b_c_A": [5.408, 4.955, 5.097], "angles_deg": [88.6, 86.1, 87.2], "volume_per_cation_site_A3": 34.03, "by_element": {"Ti": {"coordination": 5.1, "bond_A": 1.945, "bader_charge_e": 2.36}, "Hf": {"coordination": 5.9, "bond_A": 2.089, "bader_charge_e": 2.73}, "O": {"coordination": 3.0, "bond_A": 2.082, "bader_charge_e": -1.35}}, "mean_anion_shifts_from_fluorite_A": {"tetragonal_along_a": 0.425, "polar_along_c": 0.034, "antipolar_along_c": 0.242}, "mean_stress_in_the_plane_GPa": -3.6}, "gap_eV": {"r²SCAN+rVV10": 3.82, "HSE06": 5.13}}}, "across the cation planes": {"motion": "The threefold oxygens go on through a plane of cations, by the Pbcm structure. That moves charge the opposite way to the other two routes.", "barrier_meV_per_formula_unit": {"r²SCAN+rVV10": 145.4, "r²SCAN": 158.6, "PBEsol": 146.2, "LDA": 142.2, "HSE06": 169.9}, "polarisation_uC_per_cm2": {"r²SCAN+rVV10": 67.3, "r²SCAN": 69.1, "PBEsol": 67.0, "LDA": 66.4}, "steepest_slope_as_a_field_there_and_back_MV_per_cm": {"r²SCAN+rVV10": [16.8, 16.7], "r²SCAN": [17.6, 17.5], "PBEsol": [17.6, 17.5], "LDA": [18.3, 18.2]}, "reversed_state's_energy_meV_per_formula_unit": {"r²SCAN+rVV10": -1.6, "r²SCAN": -1.8, "PBEsol": -1.5, "LDA": -1.4}, "r²SCAN+rVV10": {"polarisation_normal_to_the_film_uC_per_cm2": 39.7, "anions'_mean_travel_against_the_cations_A": 0.669, "effective_charge_of_an_anion_over_that_travel_e": -2.04, "images": {"charge_switched_uC_per_cm2": [0.0, 8.1, 19.0, 32.5, 48.5, 66.6, 85.5, 102.0, 115.8, 126.6, 134.7], "energy_meV_per_formula_unit": [0.0, 10.2, 42.4, 87.4, 128.5, 145.4, 127.9, 85.5, 39.6, 8.2, -1.6], "largest_force_left_eV_per_A": 0.05}}, "top": {"r²SCAN+rVV10": {"a_b_c_A": [5.218, 4.939, 4.953], "angles_deg": [90.4, 89.7, 89.5], "volume_per_cation_site_A3": 31.91, "by_element": {"Ti": {"coordination": 5.5, "bond_A": 1.974, "bader_charge_e": 2.34}, "Hf": {"coordination": 6.3, "bond_A": 2.113, "bader_charge_e": 2.72}, "O": {"coordination": 3.1, "bond_A": 2.09, "bader_charge_e": -1.35}}, "mean_anion_shifts_from_fluorite_A": {"tetragonal_along_a": 0.369, "polar_along_c": 0.617, "antipolar_along_c": 0.618}, "mean_stress_in_the_plane_GPa": -1.8}, "gap_eV": {"r²SCAN+rVV10": 3.54, "HSE06": 4.76}}}}, "easiest_uniform_route": {"r²SCAN+rVV10": "by the tetragonal structure or with the layers changing roles (within 2 meV)", "r²SCAN": "with the layers changing roles", "PBEsol": "with the layers changing roles or by the tetragonal structure (within 2 meV)", "LDA": "by the tetragonal structure", "HSE06": "with the layers changing roles"}, "lowest_free_path_found": {"search": "PET-MAD relaxed 14 paths, towards 3 reversed states. The one that was kept, by its r²SCAN+rVV10 top, began as the route across the cation planes, taken by single rows of oxygen. It has 7 high summits in PET-MAD, of which r²SCAN+rVV10 refined 1.", "barrier_meV_per_formula_unit": {"r²SCAN+rVV10": 38.4, "r²SCAN": 38.4, "PBEsol": 35.4, "LDA": 38.3, "HSE06": 36.7}, "PET-MAD": {"deepest_well_on_the_way_under_both_polar_states_meV_per_formula_unit": 15}, "r²SCAN+rVV10": {"barrier_eV_per_cell": 1.23, "barrier_over_the_lowest_uniform_one": 0.5, "rows_of_oxygen_at_the_top": {"under a fifth of the way": 0, "on their way": 4, "over four fifths of the way": 4}}, "top": {"r²SCAN+rVV10": {"a_b_c_A": [5.165, 5.009, 5.067], "angles_deg": [88.3, 89.1, 89.4], "volume_per_cation_site_A3": 32.76, "by_element": {"Ti": {"coordination": 6.0, "bond_A": 2.021, "bader_charge_e": 2.35}, "Hf": {"coordination": 6.7, "bond_A": 2.123, "bader_charge_e": 2.73}, "O": {"coordination": 3.3, "bond_A": 2.113, "bader_charge_e": -1.35}}, "mean_anion_shifts_from_fluorite_A": {"tetragonal_along_a": 0.298, "polar_along_c": 0.844, "antipolar_along_c": 0.845}, "mean_stress_in_the_plane_GPa": -0.9}, "gap_eV": {"r²SCAN+rVV10": 3.4, "HSE06": 4.69}}}, "changes": {"from": "HfO2 with Ti on 6.25% of the cation sites, as a (111) film at 0% biaxial strain", "the barrier to uniform reversal by the tetragonal structure, in meV per formula unit": {"r²SCAN+rVV10": -2.5, "r²SCAN": -7.9, "PBEsol": -2.9, "LDA": 0.5, "HSE06": -7.3, "methods_agree_on_the_sign": "too close to tell"}, "the barrier to uniform reversal with the layers changing roles, in meV per formula unit": {"r²SCAN+rVV10": 3.2, "r²SCAN": 6.7, "PBEsol": 1.4, "LDA": -5.0, "HSE06": 5.1, "methods_agree_on_the_sign": "no"}, "the barrier to uniform reversal across the cation planes, in meV per formula unit": {"r²SCAN+rVV10": -10.1, "r²SCAN": -10.1, "PBEsol": -9.9, "LDA": -11.1, "HSE06": -11.7, "methods_agree_on_the_sign": "yes"}, "the barrier on the lowest free path found, in meV per formula unit": {"r²SCAN+rVV10": -12.7, "PBEsol": -11.7, "LDA": -11.2, "methods_agree_on_the_sign": "yes"}, "the polarisation that reverses by the tetragonal structure, in μC/cm²": {"r²SCAN+rVV10": 2.5, "r²SCAN": 2.7, "PBEsol": 2.3, "LDA": 2.1, "methods_agree_on_the_sign": "yes"}, "the polarisation that reverses across the cation planes, in μC/cm²": {"r²SCAN+rVV10": -1.6, "r²SCAN": -1.6, "PBEsol": -1.3, "LDA": -1.1, "methods_agree_on_the_sign": "yes"}}, "r²SCAN+rVV10_structure_at_the_top_by_the_tetragonal_structure": {"cell_A": [[10.474, 0.126, 0.112], [0.134, 10.023, 0.112], [0.134, 0.126, 10.071]], "fractional_positions": {"Ti": "0.0190 0.9933 0.0141; 0.2464 0.5033 0.2734", "Hf": "0.0067 0.0060 0.5088; 0.9856 0.2328 0.2513; 0.9896 0.2484 0.7626; 0.0070 0.4941 0.0175; 0.9984 0.4991 0.5133; 0.9920 0.7404 0.2667; 0.0013 0.7557 0.7717; 0.2473 0.0079 0.2661; 0.2390 0.0108 0.7643; 0.2562 0.2567 0.0293; 0.2595 0.2493 0.5113; 0.2403 0.5048 0.7680; 0.2556 0.7457 0.0226; 0.2549 0.7455 0.5129; 0.5040 0.0066 0.0068; 0.5073 0.9980 0.5083; 0.4985 0.2519 0.2599; 0.4831 0.2523 0.7572; 0.5110 0.5116 0.0006; 0.5101 0.4990 0.5073; 0.4916 0.7459 0.2562; 0.4819 0.7489 0.7554; 0.7408 0.0030 0.2575; 0.7411 0.0158 0.7592; 0.7496 0.2581 0.0076; 0.7602 0.2554 0.5150; 0.7456 0.5074 0.2590; 0.7530 0.5184 0.7635; 0.7571 0.7615 0.0158; 0.7643 0.7591 0.5246", "O": "0.1450 0.1234 0.1400; 0.1051 0.1440 0.3928; 0.1452 0.1493 0.6473; 0.0871 0.1220 0.8941; 0.0933 0.3719 0.1540; 0.1694 0.4043 0.4121; 0.0855 0.4034 0.6662; 0.1579 0.3818 0.9080; 0.1547 0.6231 0.1643; 0.0967 0.6464 0.4144; 0.1528 0.6532 0.6642; 0.1031 0.6350 0.9118; 0.0896 0.8744 0.1453; 0.1631 0.8941 0.4073; 0.0871 0.9034 0.6601; 0.1636 0.8818 0.9027; 0.3983 0.1255 0.1412; 0.3525 0.1101 0.3939; 0.3958 0.1167 0.6404; 0.3416 0.1196 0.8959; 0.3341 0.3697 0.1778; 0.4194 0.3491 0.4197; 0.3337 0.3636 0.6621; 0.4097 0.3625 0.9163; 0.4019 0.6218 0.1331; 0.3452 0.6081 0.3843; 0.3977 0.6158 0.6334; 0.3521 0.6180 0.8885; 0.3376 0.8637 0.1650; 0.4154 0.8479 0.4166; 0.3351 0.8648 0.6614; 0.4148 0.8575 0.9158; 0.6480 0.1278 0.1236; 0.5976 0.1168 0.3704; 0.6460 0.1228 0.6181; 0.5928 0.1346 0.8751; 0.5916 0.3834 0.1413; 0.6612 0.3740 0.3895; 0.5938 0.3736 0.6435; 0.6581 0.3945 0.8940; 0.6515 0.6263 0.1209; 0.5963 0.6151 0.3667; 0.6517 0.6204 0.6192; 0.6055 0.6396 0.8715; 0.5902 0.8847 0.1512; 0.6619 0.8793 0.4033; 0.5946 0.8780 0.6534; 0.6655 0.9001 0.9084; 0.9013 0.0970 0.1265; 0.8494 0.1183 0.3809; 0.8974 0.1269 0.6318; 0.8374 0.1429 0.8706; 0.8391 0.3519 0.1576; 0.9176 0.3589 0.4042; 0.8428 0.3742 0.6505; 0.9060 0.3767 0.9045; 0.9034 0.6051 0.1499; 0.8467 0.6171 0.3955; 0.9044 0.6279 0.6462; 0.8545 0.6344 0.8915; 0.8339 0.8441 0.1745; 0.9160 0.8633 0.4138; 0.8441 0.8686 0.6681; 0.9181 0.8810 0.9218"}}, "run_times": ["tighter r²SCAN+rVV10 relaxations of the phases in our DFT code, 6 runs (96 atoms): 51 to 554 s each on 8 vCPUs (AMD EPYC, Intel Xeon).", "one route's r²SCAN+rVV10 relaxations and elastic bands in our DFT code, with starts and steps from PET-MAD, 4 runs (96 atoms): 761 to 2,079 s each on 8 vCPUs (Intel Xeon).", "a search for paths with PET-MAD, and its r²SCAN+rVV10 saddles in our DFT code, 2 runs (96 atoms): 1,638 to 2,134 s each on 16 vCPUs (Intel Xeon).", "r²SCAN+rVV10 single points in our DFT code, with a search for lower electronic states and Bader charges (96 atoms): 5,732 s on 8 vCPUs (Intel Xeon).", "the phases, bands and saddle relaxed again in r²SCAN, in our DFT code, with steps from PET-MAD (96 atoms): 3,605 s on 8 vCPUs (Intel Xeon).", "tighter r²SCAN relaxations of the phases in our DFT code (96 atoms): 498 s on 8 vCPUs (Intel Xeon).", "r²SCAN single points in our DFT code, with a search for lower electronic states (96 atoms): 879 s on 8 vCPUs (AMD EPYC).", "the phases, bands and saddle relaxed again in PBEsol, in our DFT code, with steps from PET-MAD (96 atoms): 1,783 s on 8 vCPUs (Intel Xeon).", "tighter PBEsol relaxations of the phases in our DFT code (96 atoms): 377 s on 8 vCPUs (Intel Xeon).", "PBEsol single points in our DFT code, with a search for lower electronic states (96 atoms): 273 s on 8 vCPUs (Intel Xeon).", "the phases, bands and saddle relaxed again in LDA, in our DFT code, with steps from PET-MAD (96 atoms): 2,022 s on 8 vCPUs (Intel Xeon).", "tighter LDA relaxations of the phases in our DFT code (96 atoms): 475 s on 8 vCPUs (Intel Xeon).", "LDA single points in our DFT code, with a search for lower electronic states (96 atoms): 243 s on 8 vCPUs (Intel Xeon).", "HSE06 single points in our DFT code, with a search for lower electronic states (96 atoms): 4,877 s on 16 vCPUs (Intel Xeon).", "r²SCAN+rVV10 single points in our DFT code, with a search for lower electronic states and Berry phases (96 atoms): 4,318 s on 8 vCPUs (Intel Xeon).", "r²SCAN single points in our DFT code, with a search for lower electronic states and Berry phases (96 atoms): 4,276 s on 8 vCPUs (Intel Xeon).", "PBEsol single points in our DFT code, with a search for lower electronic states and Berry phases (96 atoms): 2,988 s on 8 vCPUs (Intel Xeon).", "LDA single points in our DFT code, with a search for lower electronic states and Berry phases (96 atoms): 899 s on 8 vCPUs (Intel Xeon).", "HSE06 single points in our DFT code, with a search for lower electronic states (96 atoms): 82 s on one H100."]}